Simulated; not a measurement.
{"formula": "KUBS4", "space_group": "P2_1/m", "property": "band gap", "method": {"name": "HSE06, without phonons or spin–orbit coupling", "program": "dft", "known_error": "We have no test on such magnets, and in our tests on four magnetic dioxides of actinides HSE06 missed the measured gap by 0.3 eV on average."}, "notes": ["Spin–orbit coupling, which is left out, splits a partly filled f shell, and may change this gap markedly.", "The remaining notes are on the crystal's structure and ground state.", "A partly filled 5f shell has several states in r²SCAN, and a calculation can end in one that is up to 0.1 eV per atom above the lowest, with another gap and another ranking of the magnetic orders.", "The ground state's moments on uranium are the spins alone, without the orbital moments that spin–orbit coupling brings. The real moments on uranium, and their order, may be quite different, or they may vanish.", "r²SCAN puts the filled 5f levels of uranium too high and the empty ones too low, so the real gap may be much wider than r²SCAN's.", "r²SCAN can choose the wrong magnetic order, or give one to a crystal that really has none."], "caution": "The crystal's structure or ground state is in some doubt; see the notes after the results.", "values": {"band_gap_eV": 2.04, "gap_type": "direct", "valence_top_at": "Γ", "conduction_bottom_at": "Γ", "least_direct_gap_eV": 2.04, "band_gap_with_spin_orbit_eV": null}, "structure": {"cell": {"a": 6.082, "b": 6.296, "c": 8.668, "beta": 108.2}, "sites": [["K", "2e", 0.2276, 0.25, 0.437], ["U", "2e", 0.2581, 0.25, 0.9454], ["B", "2e", 0.708, 0.25, 0.8244], ["S", "2e", 0.8899, 0.25, 0.0562], ["S", "2e", 0.8931, 0.25, 0.679], ["S", "4f", 0.4936, 0.506, 0.2146]], "relaxed_in": "r²SCAN", "starting_structure": "a calculated one from the Alexandria database"}, "ground_state": {"method": "r²SCAN", "program": "dft", "energy_above_hull_meV_per_atom": 4, "band_gap_eV": 0.66, "band_gap_with_spin_orbit_eV": 0.57, "magnetic_order": "ferromagnetic", "kind_of_order_is_decided_in_this_method": false}, "notes_on_the_results": {"notes": ["Both edges belong to the majority spin.", "HSE06 with spin–orbit coupling isn't set up here for magnets. The change that the coupling makes in r²SCAN would leave a gap of 1.95 eV, but what it does to this partly filled shell there needn't hold in HSE06.", "The remaining notes are on the crystal's structure and ground state.", "The magnetic order is undecided, since the lowest states are too close to rank with confidence."]}, "run_times": {"this_property": ["HSE06 single point with band energies, 2 runs (14 atoms, 24 k-points, bands at 9 k-points, spin-polarised): 4.8 to 11 min each on 16 vCPUs (Intel Xeon).", "PBEsol+U single point, 2 runs (14 atoms, 12 k-points, spin-polarised): 15 to 30 s each on 4 vCPUs (Intel Xeon).", "PBEsol+U search for the lowest filling of the orbitals (14 atoms, 12 k-points, spin-polarised, light settings): 46 s on 4 vCPUs (Intel Xeon).", "Together these used 4.3 vCPU-hours."]}}